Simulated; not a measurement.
{"formula": "Ba4Ag3Ge20", "space_group": "Pm-3n", "property": "relaxed structure and ground state", "method": {"name": "LAK", "program": "VASP 6.6.1", "in_general": "The crystal is relaxed with density functional theory in VASP, a plane-wave PAW code, using LAK, a meta-GGA functional, with spin. DFT starts from a learned potential's guess (PET-MAD or PET-OMat) where that lies near the starting structure, and from the starting structure too where the guess goes far. A few collinear magnetic orders are tried wherever a moment survives, and the relaxation keeps the starting symmetry unless such an order lowers it. All this is at 0 K, for perfectly ordered crystals, without zero-point energy, spin–orbit coupling, a Hubbard U or long-range dispersion forces. VASP gives the energies, forces and stresses, and our own optimiser moves the atoms and the cell, with the stress corrected for the finite cutoff."}, "values": {"volume_Å3_per_atom": 25.44, "density_g_per_cm3": 5.62, "formation_energy_eV_per_atom": -0.199, "band_gap_eV": 0.0, "magnetic_order": "none"}, "structure": {"cell": {"a": 11.117}, "sites": [["Ba", "2a", 0, 0, 0], ["Ba", "6c", 0.25, 0, 0.5], ["Ag", "6d", 0.25, 0.5, 0], ["Ge", "16i", 0.1832, 0.1832, 0.1832], ["Ge", "24k", 0, 0.1141, 0.3051]], "relaxed_in": "LAK", "starting_structure": "a calculated one from the Materials Project", "before_relaxation": {"space_group": "Pm-3n", "cell": {"a": 11.02}, "sites": [["Ba", "2a", 0, 0, 0], ["Ba", "6c", 0.25, 0, 0.5], ["Ag", "6d", 0.25, 0.5, 0], ["Ge", "16i", 0.1829, 0.1829, 0.1829], ["Ge", "24k", 0, 0.1152, 0.3073]]}}, "notes_on_the_results": {"notes": ["Relaxed Ba₄Ag₃Ge₂₀: space group Pm-3n, 54 atoms in the primitive cell, 25.44 Å³ per atom, 5.62 g/cm³", "Neighbours: Ba1 has 20 Ge (8 at 3.53 and 12 at 3.62 Å). Ba2 has 16 Ge (8 at 3.74 and 8 at 4.14 Å) and 4 Ag at 3.93 Å [4 more Ge at 4.33 Å]. Ag has 4 Ge at 2.64 Å and 4 Ba at 3.93 Å. Ge1 has 4 Ge (3 at 2.56 and 1 at 2.57 Å), 4 Ba (1 at 3.53 and 3 at 4.14 Å) and 3 Ag at 4.14 Å [9 more Ge at 4.07 to 4.18 Å]. Ge2 has 3 Ge (1 at 2.54 and 2 at 2.56 Å), 1 Ag at 2.64 Å and 3 Ba (1 at 3.62 and 2 at 3.74 Å) [1 more Ba at 4.33 Å].", "Formation energy: −0.199 eV per atom, from bcc Ba (space group Im-3m), fcc Ag (space group Fm-3m) and Ge (space group Fd-3m).", "Magnetism: no moments survive from a start with parallel spins.", "Band gap (LAK): none, so it is a metal. Its Fermi level lies about 0.1 eV below a gap of about 0.5 eV, with 2 holes between them for every 54 atoms. The density of states at the Fermi level, averaged over about 0.1 eV, is 0.32 per eV per atom."]}, "run_times": {"this_calculation": ["The learned potential PET-MAD, first guess at the structure, which DFT may not use (54 atoms): 9 s on 4 vCPUs (AMD EPYC).", "VASP, LAK single point, 2 runs (54 atoms): 27 min (4 k-points, spin-polarised, light settings) and 32 min (32 k-points) on 16 vCPUs (AMD EPYC).", "The learned potential PET-OMat, finite-difference Hessian to precondition DFT's relaxation (54 atoms): 8 s on 4 vCPUs (AMD EPYC).", "VASP, LAK relaxation (54 atoms, 3×3×3 k-mesh, 5 steps): 1.9 h on 16 vCPUs (AMD EPYC).", "VASP, LAK single point with band energies (54 atoms, 32 k-points, bands at 26 k-points): 3.6 h on 16 vCPUs (AMD EPYC).", "Together these used 103 vCPU-hours."]}}